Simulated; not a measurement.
{"formula": "TiTaCr", "space_group": "Imma", "property": "relaxed structure and formation energy", "method": {"name": "r²SCAN", "program": "dft", "known_error": "On magnetic metals in our tests, it missed measured formation enthalpies by 0.08 eV per atom and volumes by 2% on average. Its competing phases and elements may have used any of our builds. Put on one zero, their energies agreed within 0.13 meV per atom in nine of ten, but about one magnetic run in fifty ended in another state."}, "notes": ["A learned potential took the relaxation's first steps, and DFT finished it. No distortion of lower symmetry was looked for, except any that an order of spins or orbitals brings, so the crystal may be unstable against one.", "The values with spin–orbit coupling rest on a further run, with no atom moved and the spins started along c. All the others leave it out.", "The hull is built from a list of measured and predicted phases of these elements, in the same method. Most of those were relaxed by a learned potential and then loosely by DFT, which in a few left the potential's cell as it was.", "In our tests the cohesive energies of 22 transition metals missed by 0.4 eV per atom on average, and a compound carries its elements' errors in proportion.", "The states at the Fermi level are averaged over about 0.1 eV.", "The formation energy is relative to ω-Ti (lower in r²SCAN than its usual form), bcc Ta and antiferromagnetic bcc Cr.", "Our list of phases has no other structure of this formula, so none was compared.", "r²SCAN puts the magnetic metals Cr, Fe and Co too low in energy beside many of their compounds, so one that has been made can seem unstable, most of all where that element is among its competing phases. In our tests, the formation energies of CoSb, Co₂P, Zr₂Co, HfCo₂, FeGe, FeSi and Cr₃Si lay about 0.1 to 0.2 eV per atom above measured ones, but those of Pt's alloys with Cr or Fe (CrPt₃, FePt, FePt₃ and Fe₃Pt) lay about as far below.", "r²SCAN can give a metal moments that are too large, or that the real one lacks, and can choose the wrong order."], "values": {"formation_energy_eV_per_atom": 0.183, "energy_above_hull_meV_per_atom": 186, "cohesive_energy_eV_per_atom": 5.19, "band_gap_eV": 0.0, "states_at_fermi_level_per_eV_per_atom": 1.21, "unenhanced_sommerfeld_coefficient_mJ_per_K2_per_mol_of_atoms": 2.86, "density_g_per_cm3": 9.53, "volume_Å3_per_atom": 16.31, "magnetic_order": "antiferromagnetic", "kind_of_order_is_decided_in_this_method": true, "net_moment_μB_per_formula_unit": 0.0, "formation_energy_with_spin_orbit_eV_per_atom": 0.177, "band_gap_with_spin_orbit_eV": 0.0, "states_at_fermi_level_with_spin_orbit_per_eV_per_atom": 1.21, "dimensions_of_bonding": 3, "is_polar": false, "nearest_neighbours_Å": {"Cr–Cr": 2.5, "Ta–Cr": 2.57, "Ti–Cr": 2.93}, "neighbours": {"Ti": "6 Cr (2 at 2.93 and 4 at 3.16 Å), 6 Ta (4 at 2.99 and 2 at 3.00 Å) and 4 Ti (2 at 3.07 and 2 at 3.28 Å)", "Ta": "4 Cr at 2.57 Å, 2 Ta at 2.76 Å and 6 Ti (4 at 2.99 and 2 at 3.00 Å) [icosahedron]", "Cr": "2 Cr at 2.50 Å, 4 Ta at 2.57 Å and 6 Ti (2 at 2.93 and 4 at 3.16 Å) [distorted icosahedron]"}, "lowest_mixture_of_other_formulas": [{"formula": "Ta", "space_group": "P-42_1m", "share_of_atoms": 0.333, "formation_energy_eV_per_atom": -0.01, "lies_below_the_elements_reference": true, "structure_is_from": "the Materials Project"}, {"formula": "Cr", "share_of_atoms": 0.333}, {"formula": "Ti", "share_of_atoms": 0.333}], "energy_above_that_mixture_meV_per_atom": 186}, "structure": {"cell": {"a": 4.992, "b": 5.529, "c": 7.092}, "sites": [["Ti", "4e", 0, 0.25, 0.6241], ["Ta", "4a", 0, 0, 0], ["Cr", "4c", 0.25, 0.25, 0.25]], "relaxed_in": "r²SCAN", "before_relaxation": {"source": "a guess, made by putting other elements into a structure that a learned potential had relaxed, and scaling its cell", "space_group": "Imma", "cell": {"a": 5.08, "b": 5.198, "c": 7.214}, "sites": [["Ti", "4e", 0, 0.25, 0.6247], ["Ta", "4a", 0, 0, 0], ["Cr", "4c", 0.25, 0.25, 0.25]]}}, "run_times": {"relaxation_and_ground_state": ["The learned potential PET-OMat, first guess at the structure, which DFT may not use (6 atoms): 9 s on 4 vCPUs (AMD EPYC).", "r²SCAN single point, 13 runs: from 6 s (6 atoms, 7×7×7 k-mesh, light settings) to 35 s (12 atoms, 144 k-points, spin-polarised, light settings) on 4 vCPUs (AMD EPYC), summing to 3.9 min.", "r²SCAN single point, 9 runs (spin-polarised): from 12 s (12 atoms, 192 k-points, light settings) to 31 s (24 atoms, 96 k-points, light settings) on 16 vCPUs (AMD EPYC), summing to 2.7 min.", "r²SCAN relaxation, 2 runs (6 atoms, 432 k-points, 7 steps): 18 to 21 s each on 4 vCPUs (AMD EPYC).", "r²SCAN relaxation, 4 runs: from 13 s (6 atoms, 10×10×10 k-mesh, 4 steps) to 33 s (12 atoms, 200 k-points, spin-polarised, 9 steps) on 16 vCPUs (AMD EPYC), summing to 77 s.", "r²SCAN single point, 2 runs (6 atoms, spin-polarised, light settings): 26 s (288 k-points) and 32 s (384 k-points) on 4 vCPUs (AMD EPYC).", "r²SCAN single point with band energies (6 atoms, 10×10×10 k-mesh, bands at 629 k-points, spin-polarised): 24 s on 16 vCPUs (AMD EPYC).", "r²SCAN single point with density of states (6 atoms, 192 k-points, 1,536-point k-mesh for the density of states, spin-polarised): 16 s on 16 vCPUs (AMD EPYC).", "r²SCAN+SOC single point with density of states (6 atoms, 192 k-points, 1,536-point k-mesh for the density of states): 24 s on 16 vCPUs (AMD EPYC).", "Together these used 1.7 vCPU-hours."]}}